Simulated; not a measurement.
{"formula": "Na2HgPuO6", "space_group": "Pnnm", "property": "a calculation that gave no result", "of": {"calculation": "the spins' linear response", "settings": {"transition": "Curie", "functional": "r2SCAN"}}, "method": {"name": "the spins' linear response, for the crystal as relaxed in r²SCAN", "program": "dft"}, "notes": ["The remaining notes are on the crystal's structure and ground state.", "A partly filled 5f shell has several states in r²SCAN, and a calculation can end in one that is up to 0.1 eV per atom above the lowest, with another gap and another ranking of the magnetic orders.", "r²SCAN can give a metal moments that are too large, or that the real one lacks, and can choose the wrong order."], "caution": "The crystal's structure or ground state is in some doubt; see the notes after the results.", "structure": {"cell": {"a": 5.77, "b": 5.829, "c": 8.74}, "sites": [["Na", "4e", 0, 0, 0.2895], ["Hg", "2c", 0, 0.5, 0], ["Pu", "2d", 0, 0.5, 0.5], ["O", "4g", 0.2867, 0.3233, 0], ["O", "8h", 0.1809, 0.3644, 0.3482]], "relaxed_in": "r²SCAN", "starting_structure": "a calculated one from the Alexandria database"}, "ground_state": {"method": "r²SCAN", "program": "dft", "energy_above_hull_meV_per_atom": 113, "magnetic_order": "ferromagnetic"}, "notes_on_the_results": {"notes": ["The calculation in r²SCAN gave no ordering temperature. In this calculation the moments die, so there is nothing to couple.", "The remaining notes are on the crystal's structure and ground state.", "The ground state's moments on plutonium are the spins alone, without the orbital moments that spin–orbit coupling brings. The real moments on plutonium, and their order, may be quite different, or they may vanish.", "r²SCAN puts the filled 5f levels of plutonium too high and the empty ones too low, which can close a gap, and then makes its magnetic order unreliable. Such salts are usually insulators, so the real crystal may well have a gap.", "Spin–orbit coupling takes the ground state's density of states at the Fermi level from 0.17 to 0.42 per eV per atom."]}, "run_times": {"this_calculation": ["r²SCAN single point (20 atoms, 75 k-points, spin-polarised, light settings): 98 s on 4 vCPUs (Intel Xeon)."]}}